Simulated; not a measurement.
{"formula": "YNb2Co9", "space_group": "R-3m", "property": "Bader charges", "method": {"name": "r²SCAN, with Bader's analysis of the density", "program": "our DFT code", "known_error": "In our tests on over 100 crystals, our DFT code's and VASP's mean charges of an element differed by 0.01 e in the median, and by about 0.3 e at most, in perchlorates, where our DFT code's match a calculation with all the electrons."}, "notes": ["Sites are numbered by element in the order of the structure's list, and are given only where an element's atoms differ by 0.05 e or more.", "A Bader charge is not an oxidation state: in a salt it's usually smaller, and in an alloy it also counts how the atoms share the space.", "Our own script averages the atoms' charges, and gives any maximum of the density on a bond between two like atoms of a non-metal or metalloid to those atoms.", "Electrons between the atoms, as in an electride, count as an atom's unless the density has a maximum there.", "The remaining notes are on the crystal's structure and ground state.", "r²SCAN puts the magnetic metals Cr, Fe and Co too low in energy beside many of their compounds, so one that has been made can seem unstable, most of all where that element is among its competing phases.", "r²SCAN can give a metal moments that are too large, or that the real one lacks, and can choose the wrong order."], "structure": {"cell": {"a": 4.836, "c": 23.547}, "sites": [["Y", "3a", 0, 0, 0], ["Nb", "6c", 0, 0, 0.1452], ["Co", "3b", 0, 0, 0.5], ["Co", "6c", 0, 0, 0.3328], ["Co", "18h", 0.1655, 0.8345, 0.2482]], "relaxed_in": "r²SCAN", "starting_structure": "a calculated one from the Alexandria database"}, "values": {"mean_charges_e": {"Y": 1.64, "Nb": 0.93, "Co": -0.39}, "charges_of_unlike_sites_e": {"Co1": -0.39, "Co2": -0.34, "Co3": -0.41}, "mean_basin_volumes_Å3": {"Y": 13.6, "Nb": 14.8, "Co": 12.9}}, "ground_state": {"method": "r²SCAN", "program": "our DFT code", "energy_above_hull_meV_per_atom": 44, "magnetic_order": "ferromagnetic"}, "run_times": {"this_property": ["Our DFT code, r²SCAN single point with Bader charges (12 atoms, 500 k-points, spin-polarised): 55 s on 16 vCPUs (Intel Xeon)."]}}